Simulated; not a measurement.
{"formula": "RbLiCl2", "space_group": "Cmcm", "property": "dielectric response", "method": {"name": "r²SCAN perturbation theory for the field, and r²SCAN+rVV10 finite displacements for the vibrations, at 0 K", "program": "dft", "known_error": "In our tests against measurements, in r²SCAN, electronic permittivities of main-group and closed-shell compounds were typically 4% too high (65 crystals), and static ones under 20 were 4% off (85, mostly measured at room temperature)."}, "notes": ["The indices and the reflectance, at normal incidence, hold well below the gap and above the vibrations, and the polarisability is by Clausius and Mossotti's relation. A single permittivity is a mean over directions, and the single index and the reflectance follow from the mean electronic permittivity. The principal indices are listed lowest first, and the birefringence is their spread.", "Tensors have x along a and y in the plane of a and b, and a Born tensor is that of the atom at its site's listed position, with a row for each direction of the field. An element's sites are numbered in the structure's order.", "The listed frequencies are harmonic, at Γ and transverse, with each degenerate set given once. Stability away from Γ wasn't calculated.", "The remaining notes are on the crystal's structure and ground state.", "The gap of a halide in r²SCAN+rVV10 is typically 25 to 35% too narrow, by our tests."], "structure": {"cell": {"a": 4.09, "b": 14.351, "c": 7.098}, "sites": [["Rb", "4c", 0, 0.3705, 0.25], ["Li", "4c", 0, 0.1046, 0.25], ["Cl", "4a", 0, 0, 0], ["Cl", "4c", 0, 0.6907, 0.25]], "relaxed_in": "r²SCAN+rVV10", "starting_structure": "a calculated one from the Materials Project"}, "values": {"static_permittivity": 7.73, "electronic_permittivity": 2.42, "ionic_permittivity": 5.31, "refractive_index": 1.55, "principal_refractive_indices": [1.552, 1.554, 1.557], "birefringence": 0.005, "reflectance_below_the_gap": 0.047, "electronic_polarisability_Å3_per_formula_unit": 7.97, "static_permittivity_tensor": [[4.81, 0, 0], [0, 4.65, 0], [0, 0, 13.7]], "electronic_permittivity_tensor": [[2.42, 0, 0], [0, 2.42, 0], [0, 0, 2.41]], "born_charges_e": [{"site": "Rb", "mean": 1.19, "tensor": [[1.16, 0, 0], [0, 1.23, 0], [0, 0, 1.19]]}, {"site": "Li", "mean": 1.01, "tensor": [[1.05, 0, 0], [0, 1.0, 0], [0, 0, 0.96]]}, {"site": "Cl1", "mean": -1.09, "tensor": [[-0.93, 0, 0], [0, -1.11, -0.09], [0, -0.11, -1.22]]}, {"site": "Cl2", "mean": -1.11, "tensor": [[-1.28, 0, 0], [0, -1.12, 0], [0, 0, -0.93]]}], "infrared_active_frequencies_cm-1": [32, 101, 115, 121, 123, 134, 166, 205, 305, 355, 382], "permittivity_that_each_adds": [3.27, 0.11, 0.45, 0.1, 0.34, 0.2, 0.01, 0.1, 0.35, 0.21, 0.18], "other_optical_frequencies_cm-1": [64, 71, 80, 88, 101, 103, 138, 309, 369, 392], "highest_polar_longitudinal_frequency_cm-1": 426}, "ground_state": {"method": "r²SCAN+rVV10", "program": "dft", "energy_above_hull_meV_per_atom": 0, "magnetic_order": "none"}, "notes_on_the_results": {"notes": ["Of the 5.31 that the ions add to the mean permittivity, 3.27 comes from the vibration at 32 cm⁻¹ (kinetic energy 74% Cl and 25% Rb) and 0.45 from that at 115 cm⁻¹ (51% Cl and 45% Rb). The polar vibrations' mean frequency, weighted by what each adds and taken over inverse squares, is 40 cm⁻¹.", "The lowest optical vibration's kinetic energy is 74% Cl and 25% Rb, and the highest one's 96% Li.", "The structure's symmetry forbids piezoelectricity."]}, "run_times": {"this_property": ["r²SCAN+rVV10 finite-difference Γ-point phonons with their ground state (8 atoms, 48 k-points): 17 s on 16 vCPUs (AMD EPYC).", "r²SCAN DFPT permittivity and Born charges with their ground state (8 atoms, 48 k-points, further k-points of its own for the field's response): 15 s on 4 vCPUs (AMD EPYC).", "Together these used 5.5 vCPU-minutes."]}}